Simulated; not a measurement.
{"formula": "LaIr12B6", "space_group": "R-3m", "property": "Mössbauer parameters", "of": {"nucleus": "193Ir"}, "method": {"name": "r²SCAN", "program": "dft", "known_error": "These runs use's own PAW data, which differ from the ground state's."}, "notes": ["Spin–orbit coupling is left out, which can move the gradients at and beside Ir. In our tests it moved some heavy elements' by next to nothing, and Bi's in Bi₂Se₃ by over half.", "Where the asymmetry is near 1, the signs and Vzz's axis say little."], "structure": {"cell": {"a": 10.263, "c": 8.133}, "sites": [["La", "3a", 0, 0, 0], ["Ir", "18g", 0.3643, 0, 0.5], ["Ir", "18h", 0.0873, 0.9127, 0.3599], ["B", "18h", 0.1445, 0.8555, 0.6279]], "relaxed_in": "r²SCAN", "starting_structure": "a calculated one from the Alexandria database"}, "values": {"sites": {"Ir1": {"isomer_shift_mm_per_s": -0.27, "quadrupole_splitting_mm_per_s": -2.3, "Vzz_1e21_V_per_m2": -13.5, "asymmetry": 0.81, "Vzz_axis": "at 40° to its shortest bond (to B)"}, "Ir2": {"isomer_shift_mm_per_s": -0.38, "quadrupole_splitting_mm_per_s": 1.73, "Vzz_1e21_V_per_m2": 11.2, "asymmetry": 0.16, "Vzz_axis": "at 87° to its shortest bond (to B)"}}, "mean_isomer_shift_mm_per_s": -0.33}, "ground_state": {"method": "r²SCAN", "program": "dft", "energy_above_hull_meV_per_atom": 55, "magnetic_order": "none"}, "notes_on_the_results": {"notes": ["The parameters are for atoms at rest. Velocities are for the γ ray of 73 keV. The splitting has the sign of eQVzz, for the ground level's tabulated quadrupole moment Q of +751 mb (Stone, IAEA, INDC(NDS)-0833, 2021). A site's number counts its element's sites in the structure's order.", "By Löwdin's projections in the DFT code, Ir1's d orbitals hold 7.82 electrons, and dxy + dx²−y² − (dxz + dyz)/2 − dz² is +0.05, with z along the axis of Vzz; Ir2's d orbitals hold 7.84 electrons, and dxy + dx²−y² − (dxz + dyz)/2 − dz² is −0.05, with z along the axis of Vzz. These counts move charge from anions to cations, so they compare only between sites with like neighbours, and to about 0.03 electron. A positive imbalance makes Vzz more positive, but uneven p orbitals, which aren't counted, often outweigh it.", "The isomer shift is against Ir metal, from the density at the nucleus by a straight line that is fitted to the measured shifts of 7 sites. So few sites make the known error itself unsure, and five of them are complex ions, which we calculated in salts of our own choice."]}, "run_times": {"this_property": ["r²SCAN single point with electric field gradients (19 atoms, 800 k-points): 1.7 min on 4 vCPUs (Intel Xeon).", "r²SCAN single point with electric field gradients on a coarser k-mesh as a check (19 atoms, 350 k-points): 79 s on 4 vCPUs (Intel Xeon).", "r²SCAN single point (19 atoms, 350 k-points): 23 s on 16 vCPUs (Intel Xeon).", "Together these used 18 vCPU-minutes."]}}